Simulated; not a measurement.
{"formula": "ZnMn2Te4", "space_group": "Fd-3m", "property": "magnetic moments under pressure", "method": {"name": "r²SCAN+rVV10, from cells of slightly less and more volume with the shape and atoms relaxed, at 0 K", "program": "dft", "known_error": "In our tests of r²SCAN on three strongly magnetic metals, the net moment's fall with pressure was within 12% of the measured one in two of them, but three times too small in YFe₂, and in 29 crystals whose d ln m/d ln V was 1 or more, another meta-GGA found no magnetic order in half, and typically differed by a factor of two in the rest."}, "notes": ["The values leave out spin–orbit coupling.", "The remaining notes are on the crystal's structure and ground state.", "r²SCAN+rVV10 can give a metal moments that are too large, or that the real one lacks, and can choose the wrong order."], "caution": "The crystal's structure or ground state is in some doubt; see the notes after the results.", "values": {"log_moment_slope_with_log_volume": 0.53, "hydrostatic_bulk_modulus_GPa": 53.6}, "structure": {"origin_choice": 2, "cell": {"a": 11.463}, "sites": [["Zn", "8a", 0.125, 0.125, 0.125], ["Mn", "16d", 0.5, 0.5, 0.5], ["Te", "32e", 0.2571, 0.2571, 0.2571]], "relaxed_in": "r²SCAN+rVV10", "starting_structure": "a calculated one from the Materials Project"}, "ground_state": {"method": "r²SCAN+rVV10", "program": "dft", "energy_above_hull_meV_per_atom": 38, "magnetic_order": "ferromagnetic"}, "notes_on_the_results": {"notes": ["With 2% less and more volume (steps of 0.02 in ln V), and the shape and atoms relaxed, in the same magnetic order, the pressure changes by +1.12 and −1.02 GPa, which is a bulk modulus of 53.6 GPa.", "The integral of the spin density's size, which is 1.34 μB per atom, changes by −1.07% when squeezed and by +1.04% when stretched, so d ln m/d ln V is 0.53. The net moment changes by −0.003 and +0.001 μB per formula unit.", "The remaining notes are on the crystal's structure and ground state.", "The Mn ions lie on a symmetry axis and, by a rough count from the net moment, may have their d level partly filled, and no run started from a Jahn–Teller distortion that alternates from ion to ion. So r²SCAN+rVV10 could have missed a gap that needs such a distortion, or an order of the orbitals or charges."]}, "run_times": {"this_property": ["r²SCAN+rVV10 relaxation in a fixed cell, 3 runs (14 atoms, 6×6×6 k-mesh, spin-polarised): from 13 s (1 step) to 29 s (3 steps) on 16 vCPUs (AMD EPYC), summing to 64 s."]}}